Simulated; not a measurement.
{"formula": "C16H16N2", "space_group": "P2_1/c", "property": "Bader charges", "method": {"name": "r²SCAN+rVV10, with Bader's analysis of the density", "program": "our DFT code", "known_error": "In our tests on over 100 crystals, our DFT code's and VASP's mean charges of an element differed by 0.01 e in the median, and by about 0.3 e at most, in perchlorates, where our DFT code's match a calculation with all the electrons."}, "notes": ["Sites are numbered by element in the order of the structure's list, and are given only where an element's atoms differ by 0.05 e or more.", "A Bader charge is not an oxidation state: in a salt it's usually smaller, and in an alloy it also counts how the atoms share the space.", "Our own script averages the atoms' charges, and gives any maximum of the density on a bond between two like atoms of a non-metal or metalloid to those atoms.", "The remaining notes are on the crystal's structure and ground state.", "In a crystal of molecules, the gap in r²SCAN+rVV10 was typically 35 to 45% narrower than by G₀W₀ in our tests."], "values": {"mean_charges_e": {"C": 0.05, "H": 0.05, "N": -0.83}, "charges_of_unlike_sites_e": {"C1": -0.05, "C2": -0.02, "C3": -0.02, "C4": -0.04, "C5": -0.04, "C6": -0.02, "C7": 0.65, "C8": -0.04, "H1": 0.06, "H2": 0.05, "H3": 0.03, "H4": 0.08, "H5": 0.08, "H6": 0.05, "H7": 0.02, "H8": 0.07}, "mean_basin_volumes_Å3": {"C": 10.8, "H": 6.7, "N": 14.6}}, "structure": {"cell": {"a": 5.913, "b": 12.992, "c": 8.467, "beta": 103.34}, "sites": [["C", "4e", 0.0541, 0.2406, 0.5005], ["C", "4e", 0.0794, 0.0812, 0.3554], ["C", "4e", 0.1561, 0.5931, 0.2254], ["C", "4e", 0.1809, 0.1565, 0.4669], ["C", "4e", 0.1793, 0.7514, 0.0782], ["C", "4e", 0.2203, 0.5082, 0.8203], ["C", "4e", 0.2675, 0.5184, 0.3458], ["C", "4e", 0.2821, 0.6784, 0.191], ["H", "4e", 0.1371, 0.2024, 0.0886], ["H", "4e", 0.166, 0.5803, 0.8673], ["H", "4e", 0.2039, 0.5184, 0.6902], ["H", "4e", 0.1876, 0.0571, 0.8506], ["H", "4e", 0.281, 0.6846, 0.5506], ["H", "4e", 0.3632, 0.1494, 0.5275], ["H", "4e", 0.4038, 0.0039, 0.3753], ["H", "4e", 0.4632, 0.6853, 0.2537], ["N", "4e", 0.4594, 0.5402, 0.4481]], "relaxed_in": "r²SCAN+rVV10", "starting_structure": "a measured one from the Crystallography Open Database"}, "ground_state": {"method": "r²SCAN+rVV10", "program": "our DFT code", "energy_above_hull_meV_per_atom": 189, "magnetic_order": "none"}, "notes_on_the_results": {"notes": ["The basins leave out 2% of the cell, where the density is under 0.001 electrons per bohr³.", "The remaining notes are on the crystal's structure and ground state.", "Its volume ends 9% smaller than in the measured structure from which it began. The calculation leaves out thermal and zero-point expansion."]}, "run_times": {"this_property": ["Our DFT code, r²SCAN+rVV10 single point with Bader charges (68 atoms, 72 k-points): 29 s on 16 vCPUs (Intel Xeon)."]}}